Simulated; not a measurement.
{"formula": "KYTeS", "space_group": "R3m", "property": "effective masses", "method": {"name": "r²SCAN+rVV10 without spin–orbit coupling or phonons, as the bare bands' conductivity masses, averaged over each edge's carriers at 300 K", "program": "The DFT code and BoltzTraP2 26.3.1", "known_error": "In our tests against HSE06 with spin–orbit coupling, r²SCAN's mean masses were 8% off for the electrons of 12 semiconductors and 13% off for the holes of nine, which were mostly too light."}, "notes": ["A carrier's mass is the harmonic mean over directions.", "The distance to the next band is the least at one k-point, among the states within 0.1 eV of the edge.", "Spin–orbit coupling on its heavy atoms can change the masses markedly.", "Spin–orbit coupling splits a degenerate valence top, and can make the holes' density-of-states mass lighter.", "Coordinates of k are in the reciprocal axes of the conventional cell.", "The remaining notes are on the crystal's structure and ground state.", "The gap in r²SCAN+rVV10 is typically 20 to 30% too narrow, by our tests.", "With spin–orbit coupling a gap in r²SCAN+rVV10 is usually too narrow, so it needn't be nearer the real one than the gap without."], "values": {"electron_mass_mₑ": 0.56, "electron_masses_by_direction_mₑ": {"in the ab plane": 0.49, "along c": 0.78}, "electron_density_of_states_mass_mₑ": 1.5, "effective_density_of_conduction_states_at_300_K_per_cm3": 4.6e+19, "conduction_bottom_at": "zone-boundary point k = (0, 0.5, 1)", "distance_to_the_next_conduction_band_eV": 2.03, "hole_mass_mₑ": 0.66, "hole_masses_by_direction_mₑ": {"in the ab plane": 0.47, "along c": 4.1}, "hole_density_of_states_mass_mₑ": 1.4, "effective_density_of_valence_states_at_300_K_per_cm3": 4.1e+19, "valence_top_at": "Γ", "distance_to_the_next_valence_band_eV": 0.0}, "structure": {"cell": {"a": 4.226, "c": 23.196}, "sites": [["K", "3a", 0, 0, 0], ["Y", "3a", 0, 0, 0.4839], ["Te", "3a", 0, 0, 0.2299], ["S", "3a", 0, 0, 0.758]], "relaxed_in": "r²SCAN+rVV10", "starting_structure": "a calculated one from the Open Quantum Materials Database"}, "ground_state": {"method": "r²SCAN+rVV10", "program": "dft", "energy_above_hull_meV_per_atom": 39, "magnetic_order": "none"}, "notes_on_the_results": {"notes": ["Two bands meet at the valence top, to within 5 meV."]}, "run_times": {"this_property": ["r²SCAN+rVV10 single point with band energies, 6 runs (4 atoms, 100 k-points): from 11 s (bands at 58 k-points) to 31 s (bands at 222 k-points) on 4 vCPUs (Intel Xeon), summing to 2.4 min.", "BoltzTraP2, band interpolation and Boltzmann transport (4 atoms, 3 bands, 634 irreducible k-points): 30 s on 4 vCPUs (AMD EPYC).", "Together these used 12 vCPU-minutes."]}}